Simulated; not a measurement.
{"formula": "Fe2Pd8Ge", "space_group": "C2/m", "property": "relaxed structure and formation energy", "method": {"name": "r²SCAN", "program": "dft", "known_error": "On magnetic metals in our tests, it missed measured formation enthalpies by 0.08 eV per atom and volumes by 2% on average. Its competing phases and elements may have used any of our builds. Put on one zero, their energies agreed within 0.13 meV per atom in nine of ten, but about one magnetic run in fifty ended in another state."}, "notes": ["A learned potential took the relaxation's first steps, and DFT finished it. No distortion of lower symmetry was looked for, except any that an order of spins or orbitals brings, so the crystal may be unstable against one.", "The hull is built from a list of measured and predicted phases of these elements, in the same method. Most of those were relaxed by a learned potential and then loosely by DFT, which in a few left the potential's cell as it was.", "In our tests the cohesive energies of 22 transition metals missed by 0.4 eV per atom on average, and a compound carries its elements' errors in proportion.", "The states at the Fermi level are averaged over about 0.1 eV.", "A label such as Pd1 counts that element's sites, in the structure's order.", "Our list of phases has no other structure of this formula, so none was compared.", "r²SCAN puts the magnetic metals Cr, Fe and Co too low in energy beside many of their compounds, so one that has been made can seem unstable, most of all where that element is among its competing phases. In our tests, the formation energies of CoSb, Co₂P, Zr₂Co, HfCo₂, FeGe, FeSi and Cr₃Si lay about 0.1 to 0.2 eV per atom above measured ones, but those of Pt's alloys with Cr or Fe (CrPt₃, FePt, FePt₃ and Fe₃Pt) lay about as far below.", "r²SCAN can give a metal moments that are too large, or that the real one lacks, and can choose the wrong order."], "structure": {"cell": {"a": 13.766, "b": 4.017, "c": 5.966, "beta": 103.72}, "sites": [["Fe", "4i", 0.2819, 0, 0.346], ["Pd", "4i", 0.0973, 0, 0.4622], ["Pd", "4i", 0.175, 0, 0.9273], ["Pd", "4i", 0.3424, 0, 0.7778], ["Pd", "4i", 0.4608, 0, 0.248], ["Ge", "2a", 0, 0, 0]], "relaxed_in": "r²SCAN", "before_relaxation": {"source": "a calculated one from the Alexandria database", "space_group": "C2/m", "cell": {"a": 13.93, "b": 4.026, "c": 6.006, "beta": 103.47}, "sites": [["Fe", "4i", 0.2802, 0, 0.3492], ["Pd", "4i", 0.0972, 0, 0.4609], ["Pd", "4i", 0.1764, 0, 0.9239], ["Pd", "4i", 0.3454, 0, 0.7838], ["Pd", "4i", 0.4599, 0, 0.2515], ["Ge", "2a", 0, 0, 0]]}}, "values": {"formation_energy_eV_per_atom": -0.217, "energy_above_hull_meV_per_atom": 44, "cohesive_energy_eV_per_atom": 4.4, "band_gap_eV": 0.0, "states_at_fermi_level_per_eV_per_atom": 0.48, "unenhanced_sommerfeld_coefficient_mJ_per_K2_per_mol_of_atoms": 1.14, "density_g_per_cm3": 10.73, "volume_Å3_per_atom": 14.57, "magnetic_order": "ferromagnetic", "kind_of_order_is_decided_in_this_method": true, "net_moment_μB_per_formula_unit": 8.34, "dimensions_of_bonding": 3, "is_polar": false, "nearest_neighbours_Å": {"Fe–Pd": 2.51, "Pd–Ge": 2.55}, "neighbours": {"Fe": "10 Pd at 2.51 to 2.79 Å and 2 Fe at 2.99 Å [cuboctahedron]", "Pd1": "3 Fe (2 at 2.68 and 1 at 2.79 Å), 8 Pd at 2.71 to 2.88 Å and 1 Ge at 2.77 Å [cuboctahedron]", "Pd2": "1 Ge at 2.55 Å, 3 Fe (1 at 2.58 and 2 at 2.74 Å) and 8 Pd at 2.66 to 2.86 Å [cuboctahedron]", "Pd3": "3 Fe (1 at 2.51 and 2 at 2.63 Å), 7 Pd at 2.66 to 2.89 Å and 2 Ge at 3.02 Å", "Pd4": "2 Ge at 2.63 Å, 1 Fe at 2.66 Å and 9 Pd at 2.75 to 2.94 Å", "Ge": "12 Pd at 2.55 to 3.02 Å [cuboctahedron]"}, "shortest_distances_of_other_pairs_Å": {"Fe–Ge": 3.94}, "lowest_mixture_of_other_formulas": [{"formula": "FePd2", "space_group": "I4/mmm", "share_of_atoms": 0.364, "formation_energy_eV_per_atom": -0.161, "structure_is_from": "Alexandria"}, {"formula": "Pd3Ge", "space_group": "Pnma", "share_of_atoms": 0.364, "formation_energy_eV_per_atom": -0.439, "structure_is_by_analogy": true}, {"formula": "Fe2Pd7", "space_group": "Fmmm", "share_of_atoms": 0.273, "formation_energy_eV_per_atom": -0.157, "structure_is_by_analogy": true}], "energy_above_that_mixture_meV_per_atom": 44}, "notes_on_the_results": {"notes": ["The formation energy is relative to ferromagnetic bcc Fe, fcc Pd (ferromagnetic in r²SCAN, unlike the real metal; the moments lower that metal by about 10 meV per Pd atom) and diamond Ge."]}, "run_times": {"relaxation_and_ground_state": ["The learned potential PET-OMat, first guess at the structure, which DFT may not use (11 atoms): 9 s on 4 vCPUs (Intel Xeon).", "r²SCAN single point, 2 runs (11 atoms): 16 s (200 k-points, light settings) and 20 s (72 k-points, spin-polarised) on 4 vCPUs (AMD EPYC).", "r²SCAN single point, 21 runs (spin-polarised): from 9 s (11 atoms, 240 k-points, light settings) to 1.8 min (44 atoms, 160 k-points) on 16 vCPUs, summing to 11 min.", "r²SCAN relaxation (11 atoms, 240 k-points, spin-polarised, 6 steps): 30 s on 16 vCPUs (Intel Xeon).", "r²SCAN single point with band energies (11 atoms, 640 k-points, bands at 398 k-points, spin-polarised): 54 s on 16 vCPUs (Intel Xeon).", "Together these used 3.3 vCPU-hours."]}}